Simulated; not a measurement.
{"formula": "Ag2CdZn3Ga2S8", "space_group": "P1", "property": "point defect", "of": {"defect": "Al on Zn's site", "site": ["Zn", "1a", 0.9888, 0.4995, 0.7581]}, "method": {"name": "HSE06 supercell at one k-point, with the atoms held where r²SCAN left them after a search in PBEsol, and corrected for its size", "program": "VASP 6.6.1, with our DFT code for the band gap and the permittivities, and pydefect 0.10.1 for the correction", "known_error": "Twenty donors' levels were 0.13 eV from measured ones on average, but the eight deeper than 0.1 eV were 0.3 off and the worst 1.2."}, "notes": ["Only the nearest neighbours are listed, so longer bonds may be left out.", "The remaining notes are on the crystal's structure and ground state.", "r²SCAN puts Cu's and Ag's filled d levels too high, so such a compound's gap is typically 0.6 to 1.1 eV too narrow, and can close."], "caution": "Some of these results are doubtful; see the notes after them.", "values": {"host_band_gap_eV": 2.66, "stable_charges": [1, 0], "transition_levels": [{"charges": "+1/0", "above_valence_band_eV": 2.63, "below_conduction_band_eV": 0.04, "kind": "shallow donor"}]}, "structure": {"cell": {"a": 6.421, "b": 6.683, "c": 7.917, "alpha": 90.15, "beta": 90.03, "gamma": 89.86}, "sites": [["Ag", "1a", 0, 0, 0], ["Ag", "1a", 0.4882, 0.3203, 0.515], ["Cd", "1a", 0.9903, 0.4999, 0.2605], ["Zn", "1a", 0.4889, 0.8412, 0.2557], ["Zn", "1a", 0.4868, 0.833, 0.7584], ["Zn", "1a", 0.9888, 0.4995, 0.7581], ["Ga", "1a", 0.4896, 0.3445, 1.0032], ["Ga", "1a", 0.985, 0.9879, 0.5137], ["S", "1a", 0.3424, 0.9647, 0.5087], ["S", "1a", 0.3532, 0.5067, 0.775], ["S", "1a", 0.3851, 0.5047, 0.2431], ["S", "1a", 0.3915, 0.0129, 0.0058], ["S", "1a", 0.8438, 0.3524, 0.9934], ["S", "1a", 0.8523, 0.8547, 0.2726], ["S", "1a", 0.8528, 0.823, 0.7412], ["S", "1a", 0.8839, 0.3138, 0.5241]], "relaxed_in": "r²SCAN", "starting_structure": "a calculated one from the Materials Project"}, "ground_state": {"method": "r²SCAN", "program": "our DFT code", "energy_above_hull_meV_per_atom": 8, "magnetic_order": "none"}, "notes_on_the_results": {"notes": ["Charges from +1 to −1 were calculated, in a supercell of 64 atoms whose images lie 12.2 Å apart. There, at one mean-value k-point, away from Γ, VASP relaxed eleven defect structures with PBEsol, and then, with r²SCAN, the best at each charge that the defect held. A relaxation stops, often at its first step in the second functional, once it is predicted to gain under 4 meV more in the first or 8 meV in the second, and that gain is counted. One that runs out of steps may have up to 50 meV left. The size correction (after Kumagai and Oba) uses a static permittivity of 8.6 to 9.0 by axis. Of three sites it is on the one that is lowest at a charge of +1, by 0.09 and 0.13 eV in PBEsol. Its other charges were started only there, and on another site its levels may differ.", "VASP then ran HSE06 on two of the defect's structures and on the perfect cell, with the atoms held. Those are the states that were stable in r²SCAN or might become so, and the hybrid hasn't tested any other charge. The valence-band top is the perfect cell's highest level, moved by r²SCAN's step from its k-point to the true top, and the gap of 2.7 eV is HSE06's by our DFT code.", "As the Fermi level rises through the gap, the defect's charge goes from +1 to 0. (+1/0) is shallow: no deeper state of its electron was found, and a hydrogen-like model with a calculated band mass of 0.2 free-electron masses binds it by roughly 0.035 eV. No negative state was found to be stable in the gap.", "Counting from the valence-band top, the study from r²SCAN's energies, in the same gap, has (+1/0) shallow, about 0.035 eV from the conduction-band bottom by a hydrogen-like model.", "At a charge of +1, it has 4 S at 2.24 to 2.28 Å, where Zn had 4 S at 2.31 to 2.34 Å.", "In HSE06 some of the charge is in a band at a charge of 0, so that state is left out.", "At a charge of −1 the extra electrons spread widely from each of the search's usual starting structures that settled in PBEsol, whose conduction band lies too low. So four distorted starting structures were relaxed again at a k-point where that band lies 0.45 eV higher. The lowest structure that kept those electrons localised was relaxed in r²SCAN at the usual k-point, and kept them there too.", "These further numbers aren't settled. A state at a charge of 0 isn't counted, since some of the charge is in a band. If it is counted, then by HSE06's own states, at +1 and 0, (+1/0) lies 0.55 eV inside the conduction band. The energy of so spread an electron depends on the cell. At its one k-point, the perfect crystal's lowest empty level lies 0.86 eV above the conduction-band bottom, and the electron gains up to 0.10 eV by exchange with itself.", "A shallow level's depth isn't the hybrid's own, since the model takes its mass and permittivity from the study in r²SCAN. HSE06 often makes so wide a gap too narrow, by a few tenths of an eV or, in the widest, by over 2 eV, so levels may lie further from one edge or both than is given, and one just inside the true gap may be missed."]}, "run_times": {"this_property": ["Our DFT code, r²SCAN single point (16 atoms, 36 k-points): 23 s on 4 vCPUs (AMD EPYC).", "Our DFT code, HSE06 single point with band energies (16 atoms, 36 k-points, bands at 1 k-point): 5.1 min on 16 vCPUs (AMD EPYC).", "Our DFT code, r²SCAN single point with band energies (16 atoms, 60 k-points, bands at 4 k-points): 17 s on 16 vCPUs (AMD EPYC).", "Our DFT code, r²SCAN DFPT Γ-point phonons, permittivity and Born charges with their ground state (16 atoms, 48 k-points, further k-points of its own for the field's response): 3.4 min on 16 vCPUs (AMD EPYC).", "pydefect, finite-size charge corrections, 18 runs: 2 to 3 s each on 4 vCPUs, summing to 39 s.", "Its runs, timed or not, include those on the perfect crystal, and the semilocal search for the defect's structures."]}}